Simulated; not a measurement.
{"formula": "Sr2La6Cu3TiO16", "space_group": "Cmmm", "property": "orbital make-up of the electronic states", "method": {"name": "r²SCAN+U (U = 3 eV on Cu and 1.4 eV on Ti), with Löwdin's projections of the states", "program": "our DFT code", "known_error": "In our tests on eleven compounds of Cr to Ni, VASP's U, which acts on other orbitals than our DFT code's, gave the d states 1 to 9 points more of the valence edge, in one made the lowest empty state another band's, and moved the d states' centre up by up to 0.4 eV and the anion's p down by up to 0.6 in the five where those were compared, while another choice of orbitals often changes a share by 10 to 60% of itself."}, "notes": ["Our DFT code projects the states on free atoms' orbitals, made orthogonal by Löwdin's method, and our own script averages over energy, so counts and shares are approximate.", "A shell's centre is the mean energy of the middle 80% of its filled states, over all its element's atoms, and its marks are the means around their 10% and 90% points. Its count includes its share of the bonds, so a formally empty shell has one too.", "What a shell has below the lowest energy that is counted, as in the 2s bands of N, O and F, is left out, so its count can be short.", "Energies are from the valence-band top, and states are counted down to −12 eV. A shell may have gaps between its marks, so its centre is a mean and needn't be a level. Weight in a distant band can pull a mark far out, and the centre too.", "The U lowers the filled states of the shell that it acts on and raises the empty ones, so these figures depend on its size.", "The shares of the highest filled and the lowest empty state are means over any states that are degenerate with them. Those within 0.3 eV can differ, since a flatter band nearby can outweigh that state.", "The rest of the states lies in shells that aren't named, such as most elements' outer s, or in no orbital, as between the atoms. Most metals' empty p shells aren't projected on, so their neighbours' counts and shares take in part of that weight.", "The empty d shell of Sr is projected on for the shares, and not for the counts.", "The d shells of Sr and La are wide enough to take in part of the neighbours' states, so their weight in the filled states can be too high.", "The f shell of La is empty in the free atom, so its count is mixed in from other states, and its weight in the filled states depends much on the projection.", "The remaining notes are on the crystal's structure and ground state.", "In our tests on ten oxides and oxychlorides of divalent Cu, the gap in r²SCAN with a U missed measured ones by 0.4 eV on average, and was from 1.0 too narrow to 0.4 too wide.", "r²SCAN+U can choose the wrong magnetic order, or give one to a crystal that really has none."], "caution": "The crystal's structure or ground state is in some doubt; see the notes after the results.", "values": {"filled_shells": {"La 5d": {"electrons_per_atom": 1.2, "centre_eV": -2.84, "lower_mark_eV": -4.7, "upper_mark_eV": -1.6}, "La 4f": {"electrons_per_atom": 0.2, "centre_eV": -1.97, "lower_mark_eV": -3.9, "upper_mark_eV": -1.0}, "Cu 3d": {"electrons_per_atom": 9.2, "centre_eV": -3.56, "lower_mark_eV": -5.6, "upper_mark_eV": -1.1}, "Ti 3d": {"electrons_per_atom": 1.9, "centre_eV": -3.83, "lower_mark_eV": -5.5, "upper_mark_eV": -2.2}, "O 2p": {"electrons_per_atom": 5.0, "centre_eV": -2.51, "lower_mark_eV": -4.9, "upper_mark_eV": -1.1}}, "shares_within_0.3_eV_of_the_valence_band_top_percent": {"O 2p": 62, "Cu 3d": 29, "La 5d": 2, "La 4f": 1, "the rest": 5}, "shares_within_0.3_eV_of_the_conduction_band_bottom_percent": {"Cu 3d": 63, "O 2p": 25, "Ti 3d": 2, "La 4f": 1, "La 5d": 1, "the rest": 8}, "shares_of_the_highest_filled_state_percent": {"O 2p": 62, "Cu 3d": 28, "La 5d": 2, "La 4f": 1, "the rest": 6}, "shares_of_the_lowest_empty_state_percent": {"Cu 3d": 64, "O 2p": 25, "La 4f": 1, "La 5d": 1, "the rest": 9}}, "structure": {"cell": {"a": 5.398, "b": 13.07, "c": 10.796}, "sites": [["Sr", "4i", 0, 0.1435, 0], ["La", "4j", 0, 0.1385, 0.5], ["La", "8n", 0, 0.36, 0.2561], ["Cu", "2c", 0.5, 0, 0.5], ["Cu", "4k", 0, 0, 0.2486], ["Ti", "2b", 0.5, 0, 0], ["O", "4i", 0, 0.3422, 0], ["O", "4j", 0, 0.3169, 0.5], ["O", "8n", 0, 0.1851, 0.259], ["O", "8o", 0.2494, 0, 0.375], ["O", "8o", 0.2543, 0, 0.1261]], "relaxed_in": "r²SCAN+U (U = 3 eV on Cu and 1.4 eV on Ti)", "starting_structure": "a calculated one from the Materials Project"}, "ground_state": {"method": "r²SCAN+U", "program": "our DFT code", "energy_above_hull_meV_per_atom": 23, "magnetic_order": "antiferromagnetic"}, "notes_on_the_results": {"notes": ["The remaining notes are on the crystal's structure and ground state.", "The electrons with a U may settle in several states, and this is the lowest that a search found in this cell."]}, "run_times": {"this_property": ["Our DFT code, r²SCAN+U single point with density of states, 2 runs (56 atoms, 5×5×5 k-mesh, 11×11×11 k-mesh for the density of states, spin-polarised): 18 min each on 16 vCPUs (AMD EPYC).", "Of these, the runs added for the analysis of the shells (methods run: r²SCAN+U) used 4.8 vCPU-hours.", "Of these, the runs added for the analysis of the band edges (methods run: r²SCAN+U) used 4.9 vCPU-hours.", "A calculation may also rest on runs that weren't added for it."]}}